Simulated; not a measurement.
{"formula": "AgAuF4", "space_group": "Fddd", "property": "refractive index and optical absorption", "method": {"name": "r²SCAN by independent particles, moved to HSE06's gap, without excitons, local fields, phonons or spin–orbit coupling", "program": "dft", "known_error": "In our tests on 54 crystals with direct gaps over 1.2 eV, it missed the refractive index measured below the gap by 3% on average, while Abbe numbers were about a quarter too high, and absorption near the edge was often only half the measured."}, "notes": ["If p, d or f levels of Au form a band edge, spin–orbit coupling mixes them, which can brighten a weak or forbidden transition, though not one that parity forbids.", "If this gap lies between the filled and the empty d levels of Ag and Au, excitations within that shell can absorb light far below it.", "The onsets share the error of HSE06's gap. In our one test on a compound with trivalent Cu, Ag or Au, the mixed-valent AgO, HSE06's gap was a few tenths of an eV narrower than the measured one, though it often overstates other metals' gaps between d levels.", "The remaining notes are on the crystal's structure and ground state.", "r²SCAN puts Cu's and Ag's filled d levels too high, so such a compound's gap is typically 1 to 2 eV too narrow, and can close."], "values": {"refractive_index_at_long_wavelengths": 1.82, "electronic_permittivity": 3.32, "refractive_index_at_589_nm": 1.91, "refractive_index_at_589_nm_by_polarisation": {"along a": 2.1, "along b": 1.69, "along c": 1.92}, "birefringence_at_long_wavelengths": 0.329, "birefringence_at_589_nm": 0.407, "abbe_number": 9.4, "onset_of_direct_absorption_at_1_per_μm_eV": 3.16, "onset_above_band_gap_eV": 0.06, "onset_of_direct_absorption_at_10_per_μm_eV": 3.3, "direct_absorption_at_589_nm_per_μm": 0, "efficiency_of_an_ideal_solar_cell_0.5_μm_thick_by_direct_absorption_percent": 3.1}, "structure": {"origin_choice": 2, "cell": {"a": 7.063, "b": 9.338, "c": 10.94}, "sites": [["Ag", "8a", 0.125, 0.125, 0.125], ["Au", "8b", 0.125, 0.125, 0.625], ["F", "32h", 0.0781, 0.3621, 0.9954]], "relaxed_in": "r²SCAN", "starting_structure": "a calculated one from the Alexandria database"}, "ground_state": {"method": "r²SCAN", "program": "dft", "energy_above_hull_meV_per_atom": 41, "magnetic_order": "none"}, "notes_on_the_results": {"notes": ["Every transition is moved up by 1.47 eV, which makes the least direct gap 3.10 eV, as in HSE06. That is also its band gap.", "The transition across r²SCAN's least direct gap, at Γ, is forbidden or nearly so: its Kane energy 2|p|²/m is under 0.01 eV. No transition at that point up to 3.0 eV higher has a mean Kane energy of 1 eV.", "The polarisations' onsets lie close together: their spread, from where one reaches 1 per μm to where all do, is 0.06 eV.", "Up to 10 eV, the mean ε₂, smoothed by 0.1 eV, has peaks of 5.3 at 3.5 eV, 0.88 at 4.6 eV, 2.6 at 6.8 eV and 5.9 at 7.8 eV.", "Sunlight (AM1.5G) offers 1.4 mA/cm² above the band gap of 3.10 eV, of which a film 500 nm thick on a mirror, with no reflection at its front, absorbs 1.2. With only the radiative loss of a perfect absorber with that gap, a film's efficiency would be 3.1%.", "In hindsight, the test on AgO probably shows no error of HSE06's.", "The remaining notes are on the crystal's structure and ground state.", "The crystal lies 41 meV per atom above another structure of this formula, a measured one (COD 4331391) in space group I4/mcm."]}, "run_times": {"this_property": ["HSE06 single point with band energies (12 atoms, 4×4×4 k-mesh, bands at 1 k-point): 16 s on 16 vCPUs (AMD EPYC).", "r²SCAN single point with independent-particle optics (12 atoms, 105 k-points, 105 bands, k·p interpolation between the k-points): 46 s on 4 vCPUs (AMD EPYC).", "r²SCAN single point with independent-particle optics (12 atoms, 105 k-points, 1 k-point for the optics, 18 empty bands): 13 s on 4 vCPUs (AMD EPYC).", "Together these used 8.2 vCPU-minutes."]}}